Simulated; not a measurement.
{"formula": "MgAgSb", "space_group": "I-4c2", "property": "point defect", "of": {"defect": "Ag on Mg's site"}, "method": {"name": "DD-RSH-CAM supercell at one k-point, with the atoms held where r²SCAN left them after a search in PBEsol, and corrected for its size", "program": "VASP 6.6.1, with our DFT code for the band gap and the permittivities, and pydefect 0.10.1 for the correction"}, "notes": ["Charges from +1 to −3 were calculated, in a supercell of 96 atoms whose images lie 13.0 Å apart. There, at one mean-value k-point, away from Γ, VASP relaxed 15 defect structures with PBEsol, and then, with r²SCAN, the best at each charge that the defect held. A relaxation stops, often at its first step in the second functional, once it is predicted to gain under 4 meV more in the first or 8 meV in the second, and that gain is counted. One that runs out of steps may have up to 50 meV left. The size correction (after Kumagai and Oba) uses a static permittivity of 31 to 32 by axis.", "Where Ag has a partly filled d or f shell, its levels are less sure, since its structures and spins come from semilocal functionals, and a hybrid too can misplace such a shell.", "Only the nearest neighbours are listed, so longer bonds may be left out.", "A shallow level's depth isn't the hybrid's own, since the model takes its mass and permittivity from the study in r²SCAN."], "caution": "Some of these results are doubtful; see the notes after them.", "values": {"host_band_gap_eV": 0.15, "stable_charges": [0, -1], "transition_levels": [{"charges": "0/-1", "above_valence_band_eV": 0.0, "below_conduction_band_eV": 0.15, "kind": "shallow acceptor"}]}, "structure": {"cell": {"a": 9.221, "c": 12.653}, "sites": [["Mg", "16i", 0.0276, 0.2809, 0.1133], ["Ag", "4a", 0, 0, 0.25], ["Ag", "4b", 0, 0, 0], ["Ag", "8e", 0.2801, 0.2801, 0.25], ["Sb", "16i", 0.0267, 0.2661, 0.3832]], "relaxed_in": "r²SCAN", "starting_structure": "a measured one from the Crystallography Open Database"}, "ground_state": {"method": "r²SCAN", "program": "our DFT code", "energy_above_hull_meV_per_atom": 23, "magnetic_order": "none"}, "notes_on_the_results": {"notes": ["VASP then ran DD-RSH-CAM on two of the defect's structures and on the perfect cell, with the atoms held. Those are the states that were stable in r²SCAN or might become so, with any other spin that lay lowest in PBEsol but that neither of the two could hold, and the hybrid hasn't tested any other charge. The valence-band top is the perfect cell's highest level, moved by r²SCAN's step from its k-point to the true top, and the gap of 0.2 eV is DD-RSH-CAM's by our DFT code. These values leave out spin–orbit coupling, which hardly changes the ground state's gap. DD-RSH-CAM's share of exact exchange falls from 100% at short range to 5% at long range, which is the inverse of the crystal's electronic permittivity, and is half way between at 0.4 Å.", "As the Fermi level rises through the gap, the defect's charge goes from 0 to −1. (0/−1) is shallow: no deeper state of its hole was found, and a hydrogen-like model with a calculated band mass of 0.26 free-electron masses binds it by under 0.01 eV. No positive state was found to be stable in the gap.", "Counting from the valence-band top, the study from r²SCAN's energies, in HSE06's gap of 0.3 eV, has (0/−1) shallow, under 0.01 eV from the valence-band top by a hydrogen-like model.", "At a charge of −1, it has 4 Ag at 2.91 to 3.08 Å and 5 Sb at 2.91 to 3.60 Å, where Mg had 4 Ag at 2.90 to 3.12 Å and 5 Sb at 2.96 to 3.42 Å.", "In DD-RSH-CAM some of the charge is in a band at a charge of 0, so that state is left out.", "These further numbers aren't settled. A state at a charge of 0 isn't counted, since some of the charge is in a band. If it is counted, then by DD-RSH-CAM's own states, at 0 and −1, (0/−1) lies 0.06 eV inside the valence band. The energy of so spread a hole depends on the cell. At its one k-point, the perfect crystal's highest filled level lies 0.19 eV below the valence-band top, and the hole gains up to 0.07 eV by exchange with itself.", "Another form of this crystal is 3 meV per atom lower, so this one may be unstable to a distortion that this supercell can't hold.", "The remaining notes are on the crystal's structure and ground state.", "In r²SCAN, a gap as narrow as this crystal's is often half the real one, or less."], "on_the_method": {"known_error": "This sort of defect wasn't checked systematically, but donors' levels deeper than 0.1 eV were 0.4 eV from measured ones on average, and anion vacancies' 0.2 eV."}}, "run_times": {"this_property": ["Our DFT code, r²SCAN DFPT permittivity and Born charges with their ground state (24 atoms, 75 k-points, 8×8×8 k-mesh for the density and further k-points of its own for the field's response): 20 min on 16 vCPUs (Intel Xeon).", "Our DFT code, RPA@r²SCAN dielectric matrix at one q-point with its ground state (24 atoms, 1 k-point, 2,244 empty bands, 100 eV screening cutoff): 3.8 min on 16 vCPUs (Intel Xeon).", "Our DFT code, DD-RSH-CAM single point (24 atoms, 3×3×3 k-mesh): 4.5 min on 16 vCPUs (Intel Xeon).", "Our DFT code, DD-RSH-CAM's screened stand-in single point with band energies, 3 runs (24 atoms, 3×3×3 k-mesh): from 1.9 min (bands at 4 k-points) to 16 min (bands at 10 k-points) on 32 vCPUs, summing to 21 min.", "Our DFT code, r²SCAN single point (24 atoms, 16 k-points): 24 s on 4 vCPUs (Intel Xeon).", "Our DFT code, HSE06 single point with band energies, 3 runs (24 atoms, 3×3×3 k-mesh): from 3.2 min (bands at 4 k-points) to 5.4 min (bands at 10 k-points) on 32 vCPUs (Intel Xeon), summing to 14 min.", "Our DFT code, r²SCAN single point with band energies (24 atoms, 75 k-points, bands at 4 k-points): 71 s on 4 vCPUs (Intel Xeon).", "Our DFT code, r²SCAN DFPT Γ-point phonons, permittivity and Born charges with their ground state (24 atoms, 75 k-points, 8×8×8 k-mesh for the density and further k-points of its own for the field's response): 21 min on 16 vCPUs (Intel Xeon).", "pydefect, finite-size charge corrections, 15 runs: 2 to 3 s each on 4 vCPUs (AMD EPYC), summing to 31 s.", "Its runs, timed or not, include those on the perfect crystal, and the semilocal search for the defect's structures."]}}